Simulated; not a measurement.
{"formula": "Sn2O(CN2)", "space_group": "Pccn", "property": "infrared spectrum", "method": {"name": "r²SCAN, from the harmonic vibrations at Γ and the Born charges", "program": "dft", "known_error": "In our tests of r²SCAN on 200 measured infrared and Raman lines of 41 crystals, half of the frequencies were within 1.6% and nine in ten within 7%, soft ones worst, but no intensity was compared with a measurement."}, "notes": ["By symmetry, the optical modes are 7Ag + 7B1g + 8B2g + 8B3g, seen in Raman spectra alone; 9B1u + 10B2u + 10B3u, seen in infrared spectra alone; and 10Au, seen in neither.", "Only a few kinds of bond are examined in naming a mode's motion, so it may also stretch others.", "The lines are at their harmonic, transverse frequencies. Stability away from Γ wasn't calculated. Intensities are areas, averaged over directions and for a mole of the formula as it's written. A relative one has the largest as 100, and is null where symmetry forbids the line. Brackets give the direction of the field that is absorbed. Only the main shares of the kinetic energy are given.", "The values leave out spin–orbit coupling.", "The remaining notes are on the crystal's structure and ground state.", "The gap in r²SCAN is typically 20 to 30% too narrow, by our tests."], "structure": {"cell": {"a": 5.46, "b": 13.506, "c": 5.561}, "sites": [["Sn", "8e", 0.0476, 0.1505, 0.4651], ["C", "4a", 0, 0, 0], ["O", "4c", 0.25, 0.25, 0.2504], ["N", "8e", 0.1231, 0.0665, 0.0874]], "relaxed_in": "r²SCAN", "starting_structure": "a calculated one from the Materials Cloud three-dimensional crystals database, as copied in the data set Massive Atomic Diversity"}, "values": {"infrared_active_lines": 29, "strongest_line_cm-1": 2083, "its_intensity_km_per_mol": 4256, "total_intensity_km_per_mol": 10434, "highest_polar_longitudinal_frequency_cm-1": 2170, "lines": [{"frequency_cm-1": 39, "symmetry": "Au", "relative_intensity": null, "raman_active": false, "kinetic_energy": "Sn 76%, N 17%"}, {"frequency_cm-1": 41, "symmetry": "B2u (∥ b)", "relative_intensity": 4, "raman_active": false, "kinetic_energy": "Sn 93%"}, {"frequency_cm-1": 45, "symmetry": "Ag", "relative_intensity": null, "raman_active": true, "kinetic_energy": "Sn 94%"}, {"frequency_cm-1": 59, "symmetry": "B3u (∥ a)", "relative_intensity": 0, "raman_active": false, "kinetic_energy": "Sn 95%"}, {"frequency_cm-1": 60, "symmetry": "B2g", "relative_intensity": null, "raman_active": true, "kinetic_energy": "Sn 91%"}, {"frequency_cm-1": 71, "symmetry": "B3g", "relative_intensity": null, "raman_active": true, "kinetic_energy": "Sn 98%"}, {"frequency_cm-1": 76, "symmetry": "B2g", "relative_intensity": null, "raman_active": true, "kinetic_energy": "Sn 93%"}, {"frequency_cm-1": 79, "symmetry": "B1g", "relative_intensity": null, "raman_active": true, "kinetic_energy": "Sn 87%"}, {"frequency_cm-1": 80, "symmetry": "B3g", "relative_intensity": null, "raman_active": true, "kinetic_energy": "Sn 75%, N 20%"}, {"frequency_cm-1": 88, "symmetry": "B3u (∥ a)", "relative_intensity": 0, "raman_active": false, "kinetic_energy": "Sn 67%, N 16%"}, {"frequency_cm-1": 98, "symmetry": "B2u (∥ b)", "relative_intensity": 2, "raman_active": false, "kinetic_energy": "N 50%, Sn 26%, C 20%", "motion": "shifts CN₂ groups"}, {"frequency_cm-1": 100, "symmetry": "B2g", "relative_intensity": null, "raman_active": true, "kinetic_energy": "Sn 67%, N 25%"}, {"frequency_cm-1": 105, "symmetry": "Au", "relative_intensity": null, "raman_active": false, "kinetic_energy": "Sn 90%"}, {"frequency_cm-1": 105, "symmetry": "B1u (∥ c)", "relative_intensity": 3, "raman_active": false, "kinetic_energy": "Sn 47%, N 38%"}, {"frequency_cm-1": 113, "symmetry": "B1u (∥ c)", "relative_intensity": 3, "raman_active": false, "kinetic_energy": "Sn 62%, N 27%"}, {"frequency_cm-1": 114, "symmetry": "B1g", "relative_intensity": null, "raman_active": true, "kinetic_energy": "Sn 89%"}, {"frequency_cm-1": 123, "symmetry": "B2u (∥ b)", "relative_intensity": 8, "raman_active": false, "kinetic_energy": "N 44%, O 22%, C 18%", "motion": "shifts CN₂ groups"}, {"frequency_cm-1": 135, "symmetry": "Ag", "relative_intensity": null, "raman_active": true, "kinetic_energy": "Sn 60%, N 38%"}, {"frequency_cm-1": 150, "symmetry": "B3u (∥ a)", "relative_intensity": 0, "raman_active": false, "kinetic_energy": "N 44%, Sn 35%, C 17%", "motion": "shifts CN₂ groups"}, {"frequency_cm-1": 152, "symmetry": "Au", "relative_intensity": null, "raman_active": false, "kinetic_energy": "Sn 56%, N 30%"}, {"frequency_cm-1": 153, "symmetry": "B3g", "relative_intensity": null, "raman_active": true, "kinetic_energy": "Sn 89%"}, {"frequency_cm-1": 154, "symmetry": "B2u (∥ b)", "relative_intensity": 0, "raman_active": false, "kinetic_energy": "Sn 67%, N 22%"}, {"frequency_cm-1": 157, "symmetry": "Ag", "relative_intensity": null, "raman_active": true, "kinetic_energy": "Sn 65%, N 35%"}, {"frequency_cm-1": 164, "symmetry": "B1g", "relative_intensity": null, "raman_active": true, "kinetic_energy": "Sn 78%, N 20%"}, {"frequency_cm-1": 169, "symmetry": "B2g", "relative_intensity": null, "raman_active": true, "kinetic_energy": "N 61%, Sn 31%", "motion": "turns CN₂ groups"}, {"frequency_cm-1": 171, "symmetry": "B3g", "relative_intensity": null, "raman_active": true, "kinetic_energy": "N 64%, Sn 29%", "motion": "turns CN₂ groups"}, {"frequency_cm-1": 189, "symmetry": "Au", "relative_intensity": null, "raman_active": false, "kinetic_energy": "Sn 60%, N 29%"}, {"frequency_cm-1": 193, "symmetry": "B1u (∥ c)", "relative_intensity": 0, "raman_active": false, "kinetic_energy": "Sn 79%"}, {"frequency_cm-1": 200, "symmetry": "B1u (∥ c)", "relative_intensity": 12, "raman_active": false, "kinetic_energy": "N 53%, C 29%", "motion": "shifts CN₂ groups"}, {"frequency_cm-1": 202, "symmetry": "Ag", "relative_intensity": null, "raman_active": true, "kinetic_energy": "Sn 61%, N 30%"}, {"frequency_cm-1": 207, "symmetry": "B1g", "relative_intensity": null, "raman_active": true, "kinetic_energy": "N 63%, Sn 37%", "motion": "turns CN₂ groups"}, {"frequency_cm-1": 241, "symmetry": "B3g", "relative_intensity": null, "raman_active": true, "kinetic_energy": "O 58%, N 40%", "motion": "stretches Sn–O and Sn–N"}, {"frequency_cm-1": 243, "symmetry": "B3u (∥ a)", "relative_intensity": 0, "raman_active": false, "kinetic_energy": "N 45%, C 26%, O 25%", "motion": "shifts CN₂ groups"}, {"frequency_cm-1": 261, "symmetry": "B3u (∥ a)", "relative_intensity": 1, "raman_active": false, "kinetic_energy": "N 59%, C 23%, O 18%", "motion": "shifts CN₂ groups"}, {"frequency_cm-1": 271, "symmetry": "Au", "relative_intensity": null, "raman_active": false, "kinetic_energy": "N 62%, C 34%", "motion": "shifts CN₂ groups"}, {"frequency_cm-1": 279, "symmetry": "Ag", "relative_intensity": null, "raman_active": true, "kinetic_energy": "N 68%, O 19%", "motion": "turns CN₂ groups"}, {"frequency_cm-1": 279, "symmetry": "B2g", "relative_intensity": null, "raman_active": true, "kinetic_energy": "O 53%, N 40%"}, {"frequency_cm-1": 283, "symmetry": "B2u (∥ b)", "relative_intensity": 9, "raman_active": false, "kinetic_energy": "N 48%, C 29%", "motion": "shifts CN₂ groups"}, {"frequency_cm-1": 290, "symmetry": "Au", "relative_intensity": null, "raman_active": false, "kinetic_energy": "N 59%, C 26%", "motion": "shifts CN₂ groups"}, {"frequency_cm-1": 292, "symmetry": "B2u (∥ b)", "relative_intensity": 2, "raman_active": false, "kinetic_energy": "O 65%, N 23%", "motion": "stretches Sn–O"}, {"frequency_cm-1": 324, "symmetry": "B3u (∥ a)", "relative_intensity": 15, "raman_active": false, "kinetic_energy": "O 44%, N 27%, C 15%"}, {"frequency_cm-1": 330, "symmetry": "B3g", "relative_intensity": null, "raman_active": true, "kinetic_energy": "N 64%, O 34%", "motion": "turns CN₂ groups"}, {"frequency_cm-1": 334, "symmetry": "B1u (∥ c)", "relative_intensity": 4, "raman_active": false, "kinetic_energy": "O 46%, N 27%, C 16%", "motion": "stretches Sn–O"}, {"frequency_cm-1": 349, "symmetry": "B1g", "relative_intensity": null, "raman_active": true, "kinetic_energy": "N 89%", "motion": "turns CN₂ groups"}, {"frequency_cm-1": 356, "symmetry": "B2g", "relative_intensity": null, "raman_active": true, "kinetic_energy": "N 64%, O 30%", "motion": "turns CN₂ groups"}, {"frequency_cm-1": 358, "symmetry": "Ag", "relative_intensity": null, "raman_active": true, "kinetic_energy": "O 65%, N 28%", "motion": "stretches Sn–O"}, {"frequency_cm-1": 367, "symmetry": "B1u (∥ c)", "relative_intensity": 4, "raman_active": false, "kinetic_energy": "N 38%, O 34%, C 17%", "motion": "shifts CN₂ groups"}, {"frequency_cm-1": 509, "symmetry": "Au", "relative_intensity": null, "raman_active": false, "kinetic_energy": "O 92%", "motion": "stretches Sn–O"}, {"frequency_cm-1": 512, "symmetry": "B1g", "relative_intensity": null, "raman_active": true, "kinetic_energy": "O 92%", "motion": "stretches Sn–O"}, {"frequency_cm-1": 516, "symmetry": "B3u (∥ a)", "relative_intensity": 3, "raman_active": false, "kinetic_energy": "O 91%", "motion": "stretches Sn–O"}, {"frequency_cm-1": 518, "symmetry": "B2g", "relative_intensity": null, "raman_active": true, "kinetic_energy": "O 90%", "motion": "stretches Sn–O"}, {"frequency_cm-1": 539, "symmetry": "B2u (∥ b)", "relative_intensity": 7, "raman_active": false, "kinetic_energy": "O 85%", "motion": "stretches Sn–O"}, {"frequency_cm-1": 566, "symmetry": "B3g", "relative_intensity": null, "raman_active": true, "kinetic_energy": "O 94%", "motion": "stretches Sn–O"}, {"frequency_cm-1": 581, "symmetry": "B3u (∥ a)", "relative_intensity": 0, "raman_active": false, "kinetic_energy": "C 73%, N 27%", "motion": "bends CN₂ groups"}, {"frequency_cm-1": 581, "symmetry": "Au", "relative_intensity": null, "raman_active": false, "kinetic_energy": "C 73%, N 27%", "motion": "bends CN₂ groups"}, {"frequency_cm-1": 585, "symmetry": "B2u (∥ b)", "relative_intensity": 0, "raman_active": false, "kinetic_energy": "C 69%, N 28%", "motion": "bends CN₂ groups"}, {"frequency_cm-1": 587, "symmetry": "B1u (∥ c)", "relative_intensity": 0, "raman_active": false, "kinetic_energy": "C 72%, N 28%", "motion": "bends CN₂ groups"}, {"frequency_cm-1": 675, "symmetry": "B1u (∥ c)", "relative_intensity": 1, "raman_active": false, "kinetic_energy": "C 61%, N 39%", "motion": "bends CN₂ groups"}, {"frequency_cm-1": 675, "symmetry": "B2u (∥ b)", "relative_intensity": 0, "raman_active": false, "kinetic_energy": "C 61%, N 39%", "motion": "bends CN₂ groups"}, {"frequency_cm-1": 676, "symmetry": "B3u (∥ a)", "relative_intensity": 0, "raman_active": false, "kinetic_energy": "C 61%, N 39%", "motion": "bends CN₂ groups"}, {"frequency_cm-1": 676, "symmetry": "Au", "relative_intensity": null, "raman_active": false, "kinetic_energy": "C 61%, N 39%", "motion": "bends CN₂ groups"}, {"frequency_cm-1": 1342, "symmetry": "B2g", "relative_intensity": null, "raman_active": true, "kinetic_energy": "N 100%", "motion": "stretches C–N symmetrically"}, {"frequency_cm-1": 1342, "symmetry": "B1g", "relative_intensity": null, "raman_active": true, "kinetic_energy": "N 100%", "motion": "stretches C–N symmetrically"}, {"frequency_cm-1": 1344, "symmetry": "B3g", "relative_intensity": null, "raman_active": true, "kinetic_energy": "N 100%", "motion": "stretches C–N symmetrically"}, {"frequency_cm-1": 1344, "symmetry": "Ag", "relative_intensity": null, "raman_active": true, "kinetic_energy": "N 100%", "motion": "stretches C–N symmetrically"}, {"frequency_cm-1": 2025, "symmetry": "B3u (∥ a)", "relative_intensity": 58, "raman_active": false, "kinetic_energy": "C 73%, N 27%", "motion": "stretches C–N antisymmetrically"}, {"frequency_cm-1": 2029, "symmetry": "Au", "relative_intensity": null, "raman_active": false, "kinetic_energy": "C 73%, N 27%", "motion": "stretches C–N antisymmetrically"}, {"frequency_cm-1": 2083, "symmetry": "B2u (∥ b)", "relative_intensity": 100, "raman_active": false, "kinetic_energy": "C 72%, N 28%", "motion": "stretches C–N antisymmetrically"}, {"frequency_cm-1": 2163, "symmetry": "B1u (∥ c)", "relative_intensity": 8, "raman_active": false, "kinetic_energy": "C 70%, N 30%", "motion": "stretches C–N antisymmetrically"}]}, "ground_state": {"method": "r²SCAN", "program": "dft", "energy_above_hull_meV_per_atom": 78, "magnetic_order": "none"}, "notes_on_the_results": {"notes": ["The Born charges, as means over directions and each element's atoms, are 3.13 for Sn, 1.98 for C, −2.72 for O and −2.76 for N. A line's dipole needn't follow from the mean Born charges, since their principal values run from −0.78 to 6.43 for C, from −3.07 to −2.04 for O and from −5.65 to −0.85 for N."]}, "run_times": {"this_property": ["r²SCAN DFPT Γ-point phonons, permittivity and Born charges with their ground state (24 atoms, 40 k-points, further k-points of its own for the field's response): 1.8 min on 16 vCPUs (AMD EPYC).", "r²SCAN DFPT Γ-point phonons with their ground state (24 atoms, 168 k-points): 3.5 min on 16 vCPUs (AMD EPYC).", "Together these used 86 vCPU-minutes."]}}